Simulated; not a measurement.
{"formula": "Rb6HBr3F2", "space_group": "C2/m", "property": "effective masses", "method": {"name": "r²SCAN+rVV10 without spin–orbit coupling or phonons, as the bare bands' conductivity masses, averaged over each edge's carriers at 300 K", "program": "The DFT code and BoltzTraP2 26.3.1", "known_error": "We have no test on bands as narrow as its holes', whose masses depend strongly on the functional, and whose real carriers often hop as small polarons, while in our tests the electrons' masses of 12 semiconductors were 8% off HSE06's."}, "notes": ["A carrier's mass is the harmonic mean over directions.", "The distance to the next band is the least at one k-point, among the states within 0.1 eV of the edge.", "A density-of-states mass gives the effective density of states at 300 K, and can lie under the conductivity mass where a band isn't parabolic.", "Coordinates of k are in the reciprocal axes of the conventional cell.", "The remaining notes are on the crystal's structure and ground state.", "The gap in r²SCAN+rVV10 is typically 20 to 30% too narrow, by our tests."], "structure": {"cell": {"a": 7.608, "b": 13.179, "c": 7.755, "beta": 109.08}, "sites": [["Rb", "4i", 0.2767, 0, 0.8001], ["Rb", "8j", 0.2396, 0.172, 0.2034], ["H", "2a", 0, 0, 0], ["Br", "2d", 0, 0.5, 0.5], ["Br", "4h", 0, 0.1627, 0.5], ["F", "4g", 0, 0.3327, 0]], "relaxed_in": "r²SCAN+rVV10", "starting_structure": "a calculated one from the Alexandria database"}, "values": {"electron_mass_mₑ": 0.97, "electron_masses_by_direction_mₑ": {"at 4° from [101]": 0.93, "across that direction": 0.99}, "electron_density_of_states_mass_mₑ": 0.94, "effective_density_of_conduction_states_at_300_K_per_cm3": 2.3e+19, "conduction_bottom_at": "Γ", "distance_to_the_next_conduction_band_eV": 1.07, "hole_mass_mₑ": 9.5, "hole_masses_by_direction_mₑ": {"at 7° from the normal to the ab plane": 5.3, "at 7° from a": 15, "along b": 16}, "hole_density_of_states_mass_mₑ": 7.6, "effective_density_of_valence_states_at_300_K_per_cm3": 5.3e+20, "valence_top_at": "zone-boundary point k = (0, 0, 0.5)", "distance_to_the_next_valence_band_eV": 1.06}, "ground_state": {"method": "r²SCAN+rVV10", "program": "dft", "energy_above_hull_meV_per_atom": 46, "magnetic_order": "none"}, "run_times": {"this_property": ["r²SCAN+rVV10 single point with band energies, 5 runs (12 atoms, 3×3×3 k-mesh): from 6 s (bands at 53 k-points) to 20 s (bands at 320 k-points) on 16 vCPUs (Intel Xeon), summing to 68 s.", "BoltzTraP2, band interpolation and Boltzmann transport (12 atoms, 2 bands, 329 irreducible k-points): 3 s on 4 vCPUs (Intel Xeon).", "Together these used 18 vCPU-minutes."]}}